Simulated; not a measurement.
{"material": "amorphous Si₀.₈In₀.₂O₁.₁₆N₀.₅ on GaN", "family": "amorphous insulators on GaN and silicon carbide", "design": {"channel": "GaN", "host": "Si", "guest": "In", "share": 0.2, "nitrogen": 0.3}, "what": "one periodic stack of amorphous Si₀.₈In₀.₂O₁.₁₆N₀.₅ and GaN(0001), with two interfaces", "formula": "Ga120In10H18N148O62Si40", "method": "Quenched from the melt with the learned potential PET-MAD, and partly relaxed in r²SCAN with the channel's inner planes held. The barriers use this stack's line-up, HSE06 edges for the channel, and dielectric-dependent PBE0 edges for the vibrating glass. The channel is two mirrored halves, whose backs are capped with hydrogen and face each other across a gap.", "check_against_measurements": {"summary": "Barriers for holes were compared with 18 photoemission values from three groups, mostly of simple oxides on GaN. A change of insulator within one group's values was 0.63 eV off, against 1.03 eV for predicting no change, but among the metal oxides alone it was hardly better than predicting no change. Barriers for electrons failed the same check (1.6 eV off, no better than no change), and oxynitrides, the interface's own dipole and the other properties are unchecked.", "properties": {"barrier for holes": {"bar": "missed, with an error in a change of 0.63 eV, where 0.5 was allowed and predicting no change gives 1.03", "least_change_taken_as_resolved": "0.65 eV"}}, "failed": {"barrier for electrons": "an error in a change of 1.63 eV, against a bar of 0.50 and 1.60 for predicting no change"}}, "known_limit": "Against 12 measured cases on GaN and SiC, ten of this method's conduction edges were within about 0.8 eV, as often high as low. MgO's was about 3 eV too low, and that of an oxide of Al and Ti 1.5 eV too high. So a change in the barrier for electrons between insulators was no better than predicting none.", "caveats": ["By our own rule, a cell is partly crystallised if its cations' strongest Bragg peak is over half a perfect crystal's. Glassy ones have 0.15 to 0.4 of it, and some lie between.", "The hybrid's gaps of these glasses can miss those of real films by about 2 eV either way. Silica's is 9.9 eV against a measured 8.9 (Afanas'ev and Stesmans, 2000), and MgO's barriers on GaN are 2.3 eV for holes and 0.1 for electrons, against a measured 1.2 and 2.8 (Supardan and colleagues, 2019)."], "against_photoemission": "This very pair wasn't compared. In the check's SiO₂ on GaN, the barrier for holes is within 0.1 eV of the median of 2 series of measurements (whose values span 1.2 eV). Nitrogen moves the valence edge, and this design may miss by another amount.", "quench_ps": 13.8, "partly_crystallised": false, "strongest_bragg_peak_of_the_cations": 0.201, "barriers_ev": {"electrons": 1.909, "holes": 0.198}, "r2scan_gap_at_one_k_point_ev": 0.711, "largest_force_left_ev_angstrom": 0.159, "structure_from_learned_potential": {"lattice_angstrom": [[9.567, 5.524, 0.0], [-9.567, 5.524, 0.0], [0.0, 0.0, 48.324]], "sites_fractional": [["Ga", 0.9994, 0.4998, 0.5744], ["Ga", 0.1597, 0.8358, 0.5818], ["Ga", 0.9939, 0.9973, 0.5805], ["Ga", 0.1669, 0.3297, 0.5826], ["Ga", 0.3377, 0.6686, 0.5785], ["Ga", 0.3288, 0.1604, 0.5823], ["Ga", 0.5059, 0.4991, 0.5766], ["Ga", 0.6656, 0.8353, 0.581], ["Ga", 0.4968, 0.9943, 0.5837], ["Ga", 0.6611, 0.3207, 0.5807], ["Ga", 0.827, 0.6669, 0.5828], ["Ga", 0.8327, 0.1622, 0.5804], ["N", 0.1663, 0.669, 0.5684], ["N", 0.3317, 0.996, 0.5685], ["N", 0.1619, 0.1623, 0.5685], ["N", 0.3332, 0.4948, 0.5667], ["N", 0.5009, 0.8354, 0.5659], ["N", 0.497, 0.3272, 0.5677], ["N", 0.6665, 0.6686, 0.5668], ["N", 0.8328, 0.9976, 0.5663], ["N", 0.665, 0.158, 0.5674], ["N", 0.8283, 0.4971, 0.5694], ["N", 0.9918, 0.8305, 0.567], ["N", 0.002, 0.3335, 0.568], ["Ga", 0.1686, 0.6693, 0.5264], ["Ga", 0.3342, 0.9994, 0.5278], ["Ga", 0.166, 0.1658, 0.5275], ["Ga", 0.3329, 0.4991, 0.5265], ["Ga", 0.5014, 0.8351, 0.5266], ["Ga", 0.4988, 0.3313, 0.5267], ["Ga", 0.6675, 0.6685, 0.5265], ["Ga", 0.8333, 0.999, 0.5265], ["Ga", 0.6658, 0.1638, 0.5272], ["Ga", 0.8308, 0.5, 0.5268], ["Ga", 0.9988, 0.8334, 0.527], ["Ga", 0.0005, 0.3314, 0.5265], ["N", 0.0, 0.5, 0.5136], ["N", 0.1667, 0.8333, 0.5136], ["N", 0.0, 0.0, 0.5136], ["N", 0.1667, 0.3333, 0.5136], ["N", 0.3333, 0.6667, 0.5136], ["N", 0.3333, 0.1667, 0.5136], ["N", 0.5, 0.5, 0.5136], ["N", 0.6667, 0.8333, 0.5136], ["N", 0.5, 0.0, 0.5136], ["N", 0.6667, 0.3333, 0.5136], ["N", 0.8333, 0.6667, 0.5136], ["N", 0.8333, 0.1667, 0.5136], ["Ga", 0.0, 0.5, 0.4731], ["Ga", 0.1667, 0.8333, 0.4731], ["Ga", 0.0, 0.0, 0.4731], ["Ga", 0.1667, 0.3333, 0.4731], ["Ga", 0.3333, 0.6667, 0.4731], ["Ga", 0.3333, 0.1667, 0.4731], ["Ga", 0.5, 0.5, 0.4731], ["Ga", 0.6667, 0.8333, 0.4731], ["Ga", 0.5, 0.0, 0.4731], ["Ga", 0.6667, 0.3333, 0.4731], ["Ga", 0.8333, 0.6667, 0.4731], ["Ga", 0.8333, 0.1667, 0.4731], ["N", 0.1667, 0.6667, 0.4599], ["N", 0.3333, 1.0, 0.4599], ["N", 0.1667, 0.1667, 0.4599], ["N", 0.3333, 0.5, 0.4599], ["N", 0.5, 0.8333, 0.4599], ["N", 0.5, 0.3333, 0.4599], ["N", 0.6667, 0.6667, 0.4599], ["N", 0.8333, 1.0, 0.4599], ["N", 0.6667, 0.1667, 0.4599], ["N", 0.8333, 0.5, 0.4599], ["N", 0.0, 0.8333, 0.4599], ["N", 1.0, 0.3333, 0.4599], ["Ga", 0.1667, 0.6667, 0.4194], ["Ga", 0.3333, 1.0, 0.4194], ["Ga", 0.1667, 0.1667, 0.4194], ["Ga", 0.3333, 0.5, 0.4194], ["Ga", 0.5, 0.8333, 0.4194], ["Ga", 0.5, 0.3333, 0.4194], ["Ga", 0.6667, 0.6667, 0.4194], ["Ga", 0.8333, 1.0, 0.4194], ["Ga", 0.6667, 0.1667, 0.4194], ["Ga", 0.8333, 0.5, 0.4194], ["Ga", 0.0, 0.8333, 0.4194], ["Ga", 1.0, 0.3333, 0.4194], ["N", 0.0, 0.5, 0.4061], ["N", 0.1667, 0.8333, 0.4061], ["N", 0.0, 0.0, 0.4061], ["N", 0.1667, 0.3333, 0.4061], ["N", 0.3333, 0.6667, 0.4061], ["N", 0.3333, 0.1667, 0.4061], ["N", 0.5, 0.5, 0.4061], ["N", 0.6667, 0.8333, 0.4061], ["N", 0.5, 0.0, 0.4061], ["N", 0.6667, 0.3333, 0.4061], ["N", 0.8333, 0.6667, 0.4061], ["N", 0.8333, 0.1667, 0.4061], ["Ga", 0.0, 0.5, 0.3656], ["Ga", 0.1667, 0.8333, 0.3656], ["Ga", 0.0, 0.0, 0.3656], ["Ga", 0.1667, 0.3333, 0.3656], ["Ga", 0.3333, 0.6667, 0.3656], ["Ga", 0.3333, 0.1667, 0.3656], ["Ga", 0.5, 0.5, 0.3656], ["Ga", 0.6667, 0.8333, 0.3656], ["Ga", 0.5, 0.0, 0.3656], ["Ga", 0.6667, 0.3333, 0.3656], ["Ga", 0.8333, 0.6667, 0.3656], ["Ga", 0.8333, 0.1667, 0.3656], ["N", 0.1667, 0.6667, 0.3524], ["N", 0.3333, 1.0, 0.3524], ["N", 0.1667, 0.1667, 0.3524], ["N", 0.3333, 0.5, 0.3524], ["N", 0.5, 0.8333, 0.3524], ["N", 0.5, 0.3333, 0.3524], ["N", 0.6667, 0.6667, 0.3524], ["N", 0.8333, 1.0, 0.3524], ["N", 0.6667, 0.1667, 0.3524], ["N", 0.8333, 0.5, 0.3524], ["N", 0.0, 0.8333, 0.3524], ["N", 1.0, 0.3333, 0.3524], ["H", 0.3333, 1.0, 0.3313], ["H", 0.1667, 0.1667, 0.3313], ["H", 0.3333, 0.5, 0.3313], ["H", 0.5, 0.8333, 0.3313], ["H", 0.6667, 0.6667, 0.3313], ["H", 0.6667, 0.1667, 0.3313], ["H", 0.8333, 0.5, 0.3313], ["H", 0.0, 0.8333, 0.3313], ["H", 1.0, 0.3333, 0.3313], ["Ga", 0.0099, 0.5116, 0.0001], ["Ga", 0.158, 0.825, 0.0005], ["Ga", 0.0042, 0.0047, 0.9975], ["Ga", 0.1742, 0.3374, 0.9996], ["Ga", 0.3453, 0.6805, 0.0027], ["Ga", 0.3337, 0.1653, 0.0005], ["Ga", 0.5054, 0.4942, 0.998], ["Ga", 0.6773, 0.832, 0.0074], ["Ga", 0.4974, 0.9871, 0.0028], ["Ga", 0.6618, 0.3232, 0.0027], ["Ga", 0.8625, 0.6728, 0.9978], ["Ga", 0.8438, 0.1756, 0.9988], ["N", 0.1767, 0.6692, 0.0153], ["N", 0.3324, 0.9942, 0.0118], ["N", 0.1671, 0.1703, 0.0131], ["N", 0.3423, 0.5069, 0.0107], ["N", 0.5142, 0.8341, 0.0171], ["N", 0.4977, 0.3306, 0.0149], ["N", 0.6791, 0.6631, 0.0098], ["N", 0.8394, 0.0056, 0.0119], ["N", 0.6687, 0.157, 0.0127], ["N", 0.8326, 0.4935, 0.0124], ["N", 0.0034, 0.8459, 0.0148], ["N", 0.0096, 0.3414, 0.0128], ["Ga", 0.1672, 0.6667, 0.0548], ["Ga", 0.3322, 0.9992, 0.0536], ["Ga", 0.166, 0.1667, 0.0536], ["Ga", 0.3342, 0.5003, 0.0532], ["Ga", 0.5005, 0.8334, 0.0566], ["Ga", 0.499, 0.3327, 0.0545], ["Ga", 0.6682, 0.6634, 0.0536], ["Ga", 0.8369, 0.0032, 0.054], ["Ga", 0.6677, 0.1654, 0.054], ["Ga", 0.8336, 0.4996, 0.0535], ["Ga", 0.0001, 0.8354, 0.0542], ["Ga", 0.0019, 0.3351, 0.0535], ["N", 0.0, 0.5, 0.067], ["N", 0.1667, 0.8333, 0.067], ["N", 0.0, 0.0, 0.067], ["N", 0.1667, 0.3333, 0.067], ["N", 0.3333, 0.6667, 0.067], ["N", 0.3333, 0.1667, 0.067], ["N", 0.5, 0.5, 0.067], ["N", 0.6667, 0.8333, 0.067], ["N", 0.5, 0.0, 0.067], ["N", 0.6667, 0.3333, 0.067], ["N", 0.8333, 0.6667, 0.067], ["N", 0.8333, 0.1667, 0.067], ["Ga", 0.0, 0.5, 0.1075], ["Ga", 0.1667, 0.8333, 0.1075], ["Ga", 0.0, 0.0, 0.1075], ["Ga", 0.1667, 0.3333, 0.1075], ["Ga", 0.3333, 0.6667, 0.1075], ["Ga", 0.3333, 0.1667, 0.1075], ["Ga", 0.5, 0.5, 0.1075], ["Ga", 0.6667, 0.8333, 0.1075], ["Ga", 0.5, 0.0, 0.1075], ["Ga", 0.6667, 0.3333, 0.1075], ["Ga", 0.8333, 0.6667, 0.1075], ["Ga", 0.8333, 0.1667, 0.1075], ["N", 0.1667, 0.6667, 0.1207], ["N", 0.3333, 1.0, 0.1207], ["N", 0.1667, 0.1667, 0.1207], ["N", 0.3333, 0.5, 0.1207], ["N", 0.5, 0.8333, 0.1207], ["N", 0.5, 0.3333, 0.1207], ["N", 0.6667, 0.6667, 0.1207], ["N", 0.8333, 1.0, 0.1207], ["N", 0.6667, 0.1667, 0.1207], ["N", 0.8333, 0.5, 0.1207], ["N", 0.0, 0.8333, 0.1207], ["N", 1.0, 0.3333, 0.1207], ["Ga", 0.1667, 0.6667, 0.1612], ["Ga", 0.3333, 1.0, 0.1612], ["Ga", 0.1667, 0.1667, 0.1612], ["Ga", 0.3333, 0.5, 0.1612], ["Ga", 0.5, 0.8333, 0.1612], ["Ga", 0.5, 0.3333, 0.1612], ["Ga", 0.6667, 0.6667, 0.1612], ["Ga", 0.8333, 1.0, 0.1612], ["Ga", 0.6667, 0.1667, 0.1612], ["Ga", 0.8333, 0.5, 0.1612], ["Ga", 0.0, 0.8333, 0.1612], ["Ga", 1.0, 0.3333, 0.1612], ["N", 0.0, 0.5, 0.1745], ["N", 0.1667, 0.8333, 0.1745], ["N", 0.0, 0.0, 0.1745], ["N", 0.1667, 0.3333, 0.1745], ["N", 0.3333, 0.6667, 0.1745], ["N", 0.3333, 0.1667, 0.1745], ["N", 0.5, 0.5, 0.1745], ["N", 0.6667, 0.8333, 0.1745], ["N", 0.5, 0.0, 0.1745], ["N", 0.6667, 0.3333, 0.1745], ["N", 0.8333, 0.6667, 0.1745], ["N", 0.8333, 0.1667, 0.1745], ["Ga", 0.0, 0.5, 0.215], ["Ga", 0.1667, 0.8333, 0.215], ["Ga", 0.0, 0.0, 0.215], ["Ga", 0.1667, 0.3333, 0.215], ["Ga", 0.3333, 0.6667, 0.215], ["Ga", 0.3333, 0.1667, 0.215], ["Ga", 0.5, 0.5, 0.215], ["Ga", 0.6667, 0.8333, 0.215], ["Ga", 0.5, 0.0, 0.215], ["Ga", 0.6667, 0.3333, 0.215], ["Ga", 0.8333, 0.6667, 0.215], ["Ga", 0.8333, 0.1667, 0.215], ["N", 0.1667, 0.6667, 0.2282], ["N", 0.3333, 1.0, 0.2282], ["N", 0.1667, 0.1667, 0.2282], ["N", 0.3333, 0.5, 0.2282], ["N", 0.5, 0.8333, 0.2282], ["N", 0.5, 0.3333, 0.2282], ["N", 0.6667, 0.6667, 0.2282], ["N", 0.8333, 1.0, 0.2282], ["N", 0.6667, 0.1667, 0.2282], ["N", 0.8333, 0.5, 0.2282], ["N", 0.0, 0.8333, 0.2282], ["N", 1.0, 0.3333, 0.2282], ["H", 0.3333, 1.0, 0.2493], ["H", 0.1667, 0.1667, 0.2493], ["H", 0.3333, 0.5, 0.2493], ["H", 0.5, 0.8333, 0.2493], ["H", 0.6667, 0.6667, 0.2493], ["H", 0.6667, 0.1667, 0.2493], ["H", 0.8333, 0.5, 0.2493], ["H", 0.0, 0.8333, 0.2493], ["H", 1.0, 0.3333, 0.2493], ["Si", 0.6215, 0.2851, 0.6475], ["N", 0.2262, 0.3663, 0.6199], ["O", 0.7905, 0.6747, 0.8927], ["O", 0.8551, 0.8146, 0.7603], ["O", 0.0307, 0.8583, 0.8109], ["O", 0.8923, 0.2173, 0.9619], ["O", 0.0738, 0.1854, 0.8723], ["O", 0.3704, 0.6113, 0.9409], ["Si", 0.4489, 0.6894, 0.7869], ["N", 0.6638, 0.194, 0.8837], ["Si", 0.0078, 0.1965, 0.8428], ["Si", 0.7929, 0.1544, 0.7468], ["N", 0.2986, 0.0064, 0.8018], ["Si", 0.1633, 0.1461, 0.9459], ["O", 0.3778, 0.5771, 0.7618], ["Si", 0.8735, 0.9116, 0.9342], ["O", 0.8095, 0.5554, 0.8465], ["N", 0.0944, 0.5584, 0.811], ["N", 0.6358, 0.3952, 0.7154], ["N", 0.4294, 0.2091, 0.8701], ["O", 0.4684, 0.2248, 0.6608], ["O", 0.5787, 0.5557, 0.8596], ["Si", 0.1355, 0.9346, 0.7836], ["Si", 0.1703, 0.773, 0.7353], ["O", 0.5711, 0.3322, 0.8234], ["Si", 0.4802, 0.0146, 0.7269], ["O", 0.7243, 0.9068, 0.9284], ["Si", 0.5049, 0.8216, 0.6308], ["O", 0.3749, 0.5973, 0.814], ["N", 0.0228, 0.7005, 0.9736], ["Si", 0.362, 0.4584, 0.9394], ["O", 0.6798, 0.5679, 0.7873], ["Si", 0.9657, 0.8232, 0.6326], ["N", 0.4791, 0.8869, 0.9169], ["O", 0.5537, 0.3022, 0.7704], ["O", 0.2942, 0.1214, 0.6185], ["O", 0.0863, 0.0351, 0.7691], ["O", 0.1301, 0.8492, 0.7118], ["O", 0.0913, 0.9655, 0.8614], ["O", 0.7033, 0.4533, 0.6507], ["Si", 0.6549, 0.4133, 0.7943], ["O", 0.5605, 0.0181, 0.6987], ["N", 0.9992, 0.0216, 0.9568], ["O", 0.4948, 0.7717, 0.6636], ["O", 0.9936, 0.822, 0.6652], ["O", 0.5302, 0.519, 0.6199], ["O", 0.1571, 0.6963, 0.6734], ["O", 0.826, 0.7493, 0.9432], ["N", 0.4835, 0.4459, 0.9594], ["N", 0.6219, 0.6235, 0.7345], ["Si", 0.064, 0.6412, 0.9457], ["Si", 0.6014, 0.2644, 0.8535], ["O", 0.4205, 0.8212, 0.7912], ["N", 0.671, 0.871, 0.6198], ["O", 0.9809, 0.0573, 0.8256], ["In", 0.4778, 0.0641, 0.9039], ["O", 0.8762, 0.2889, 0.7654], ["O", 0.8553, 0.6241, 0.7049], ["In", 0.1846, 0.5512, 0.6963], ["O", 0.8059, 0.4274, 0.7962], ["Si", 0.4398, 0.534, 0.735], ["Si", 0.7474, 0.6466, 0.8607], ["Si", 0.2065, 0.3328, 0.655], ["N", 0.7988, 0.0391, 0.6678], ["O", 0.2598, 0.9763, 0.6665], ["Si", 0.079, 0.0574, 0.8871], ["Si", 0.6906, 0.5692, 0.7068], ["In", 0.2157, 0.7659, 0.8062], ["O", 0.2796, 0.1362, 0.964], ["O", 0.4677, 0.9402, 0.6211], ["O", 0.8757, 0.1547, 0.6165], ["O", 0.9858, 0.3509, 0.9136], ["Si", 0.7162, 0.1151, 0.6843], ["Si", 0.4597, 0.5519, 0.8801], ["Si", 0.5681, 0.36, 0.9467], ["Si", 0.8174, 0.009, 0.6335], ["N", 0.6311, 0.6166, 0.6756], ["O", 0.6774, 0.9609, 0.8747], ["In", 0.8469, 0.4322, 0.7114], ["N", 0.8222, 0.2092, 0.7128], ["O", 0.4316, 0.1312, 0.7306], ["Si", 0.7035, 0.1046, 0.8588], ["Si", 0.0225, 0.3364, 0.9449], ["N", 0.3856, 0.6666, 0.6156], ["In", 0.5154, 0.0479, 0.7946], ["N", 0.7698, 0.4229, 0.8612], ["O", 0.6157, 0.7577, 0.7829], ["O", 0.3677, 0.4952, 0.6587], ["N", 0.1817, 0.3246, 0.9515], ["N", 0.082, 0.5852, 0.7313], ["Si", 0.6122, 0.8687, 0.9028], ["Si", 0.6753, 0.5789, 0.6426], ["Si", 0.1341, 0.8275, 0.6784], ["O", 0.0952, 0.8244, 0.617], ["Si", 0.9763, 0.9149, 0.8355], ["O", 0.3438, 0.3497, 0.819], ["O", 0.8399, 0.0421, 0.7562], ["O", 0.0541, 0.4923, 0.959], ["O", 0.9409, 0.9496, 0.9035], ["Si", 0.3084, 0.1226, 0.6513], ["N", 0.4, 0.425, 0.9059], ["N", 0.8109, 0.6865, 0.622], ["N", 0.2091, 0.1345, 0.911], ["O", 0.3219, 0.5051, 0.8619], ["O", 0.3973, 0.3658, 0.737], ["N", 0.5837, 0.1101, 0.8362], ["Si", 0.8189, 0.6296, 0.9223], ["In", 0.9831, 0.1525, 0.6934], ["Si", 0.371, 0.7618, 0.9398], ["O", 0.2164, 0.73, 0.932], ["O", 0.9905, 0.0126, 0.7186], ["O", 0.6101, 0.0663, 0.7525], ["O", 0.5918, 0.2618, 0.9679], ["N", 0.1017, 0.3513, 0.6771], ["N", 0.1284, 0.7972, 0.7674], ["In", 0.9176, 0.4106, 0.8311], ["O", 0.3492, 0.8596, 0.7331], ["In", 0.8182, 0.3777, 0.9037], ["O", 0.3983, 0.8162, 0.9718], ["Si", 0.3772, 0.5185, 0.6244], ["Si", 0.2886, 0.4489, 0.8297], ["In", 0.0053, 0.5029, 0.7714], ["Si", 0.9428, 0.9776, 0.7499], ["Si", 0.4861, 0.6359, 0.6787], ["O", 0.7122, 0.2363, 0.6659], ["O", 0.6185, 0.2511, 0.6155], ["O", 0.5376, 0.7052, 0.8942], ["Si", 0.6973, 0.6909, 0.7657], ["Si", 0.5038, 0.3003, 0.7373], ["O", 0.1184, 0.3439, 0.8286], ["N", 0.72, 0.4627, 0.9307], ["O", 0.8216, 0.7958, 0.845], ["O", 0.9516, 0.9684, 0.624], ["In", 0.3363, 0.1718, 0.8284], ["O", 0.2181, 0.196, 0.6637], ["O", 0.9691, 0.6296, 0.9187], ["N", 0.8641, 0.2066, 0.8459], ["N", 0.3908, 0.5918, 0.7075], ["Si", 0.3739, 0.2597, 0.8991], ["O", 0.472, 0.2383, 0.9228]]}, "structure_after_r2scan": {"lattice_angstrom": [[9.567, 5.524, 0.0], [-9.567, 5.524, 0.0], [0.0, 0.0, 48.324]], "sites_fractional": [["Ga", 0.998, 0.5005, 0.575], ["Ga", 0.1581, 0.8362, 0.5824], ["Ga", 0.9932, 0.9982, 0.5815], ["Ga", 0.1655, 0.3305, 0.5827], ["Ga", 0.337, 0.6691, 0.5785], ["Ga", 0.3278, 0.1618, 0.5829], ["Ga", 0.5047, 0.5003, 0.5772], ["Ga", 0.6643, 0.8368, 0.5808], ["Ga", 0.4955, 0.9955, 0.5839], ["Ga", 0.6579, 0.3209, 0.5805], ["Ga", 0.8255, 0.6678, 0.5831], ["Ga", 0.8327, 0.1626, 0.5804], ["N", 0.1651, 0.6697, 0.5684], ["N", 0.3302, 0.9971, 0.5688], ["N", 0.1609, 0.1634, 0.5685], ["N", 0.3324, 0.4957, 0.5666], ["N", 0.4996, 0.8365, 0.5657], ["N", 0.4946, 0.3285, 0.5674], ["N", 0.6653, 0.6692, 0.5668], ["N", 0.8328, 0.9982, 0.5662], ["N", 0.6649, 0.1592, 0.5675], ["N", 0.8265, 0.4972, 0.5694], ["N", 0.9908, 0.8314, 0.5672], ["N", 0.0008, 0.3345, 0.5678], ["Ga", 0.1683, 0.6694, 0.5268], ["Ga", 0.3339, 0.9997, 0.5281], ["Ga", 0.1656, 0.1657, 0.5278], ["Ga", 0.3329, 0.499, 0.5266], ["Ga", 0.5013, 0.8353, 0.5266], ["Ga", 0.4981, 0.3315, 0.5269], ["Ga", 0.6674, 0.6685, 0.5267], ["Ga", 0.8336, 0.9991, 0.5267], ["Ga", 0.6657, 0.1637, 0.5274], ["Ga", 0.8305, 0.5001, 0.5271], ["Ga", 0.9985, 0.8338, 0.5273], ["Ga", 0.0005, 0.3317, 0.5267], ["N", 0.0, 0.5, 0.5136], ["N", 0.1667, 0.8333, 0.5136], ["N", 0.0, 0.0, 0.5136], ["N", 0.1667, 0.3333, 0.5136], ["N", 0.3333, 0.6667, 0.5136], ["N", 0.3333, 0.1667, 0.5136], ["N", 0.5, 0.5, 0.5136], ["N", 0.6667, 0.8333, 0.5136], ["N", 0.5, 0.0, 0.5136], ["N", 0.6667, 0.3333, 0.5136], ["N", 0.8333, 0.6667, 0.5136], ["N", 0.8333, 0.1667, 0.5136], ["Ga", 0.0, 0.5, 0.4731], ["Ga", 0.1667, 0.8333, 0.4731], ["Ga", 0.0, 0.0, 0.4731], ["Ga", 0.1667, 0.3333, 0.4731], ["Ga", 0.3333, 0.6667, 0.4731], ["Ga", 0.3333, 0.1667, 0.4731], ["Ga", 0.5, 0.5, 0.4731], ["Ga", 0.6667, 0.8333, 0.4731], ["Ga", 0.5, 0.0, 0.4731], ["Ga", 0.6667, 0.3333, 0.4731], ["Ga", 0.8333, 0.6667, 0.4731], ["Ga", 0.8333, 0.1667, 0.4731], ["N", 0.1667, 0.6667, 0.4599], ["N", 0.3333, 1.0, 0.4599], ["N", 0.1667, 0.1667, 0.4599], ["N", 0.3333, 0.5, 0.4599], ["N", 0.5, 0.8333, 0.4599], ["N", 0.5, 0.3333, 0.4599], ["N", 0.6667, 0.6667, 0.4599], ["N", 0.8333, 1.0, 0.4599], ["N", 0.6667, 0.1667, 0.4599], ["N", 0.8333, 0.5, 0.4599], ["N", 0.0, 0.8333, 0.4599], ["N", 1.0, 0.3333, 0.4599], ["Ga", 0.1667, 0.6667, 0.4194], ["Ga", 0.3333, 1.0, 0.4194], ["Ga", 0.1667, 0.1667, 0.4194], ["Ga", 0.3333, 0.5, 0.4194], ["Ga", 0.5, 0.8333, 0.4194], ["Ga", 0.5, 0.3333, 0.4194], ["Ga", 0.6667, 0.6667, 0.4194], ["Ga", 0.8333, 1.0, 0.4194], ["Ga", 0.6667, 0.1667, 0.4194], ["Ga", 0.8333, 0.5, 0.4194], ["Ga", 0.0, 0.8333, 0.4194], ["Ga", 1.0, 0.3333, 0.4194], ["N", 0.0, 0.5, 0.4061], ["N", 0.1667, 0.8333, 0.4061], ["N", 0.0, 0.0, 0.4061], ["N", 0.1667, 0.3333, 0.4061], ["N", 0.3333, 0.6667, 0.4061], ["N", 0.3333, 0.1667, 0.4061], ["N", 0.5, 0.5, 0.4061], ["N", 0.6667, 0.8333, 0.4061], ["N", 0.5, 0.0, 0.4061], ["N", 0.6667, 0.3333, 0.4061], ["N", 0.8333, 0.6667, 0.4061], ["N", 0.8333, 0.1667, 0.4061], ["Ga", 0.0, 0.5, 0.3656], ["Ga", 0.1667, 0.8333, 0.3656], ["Ga", 0.0, 0.0, 0.3656], ["Ga", 0.1667, 0.3333, 0.3656], ["Ga", 0.3333, 0.6667, 0.3656], ["Ga", 0.3333, 0.1667, 0.3656], ["Ga", 0.5, 0.5, 0.3656], ["Ga", 0.6667, 0.8333, 0.3656], ["Ga", 0.5, 0.0, 0.3656], ["Ga", 0.6667, 0.3333, 0.3656], ["Ga", 0.8333, 0.6667, 0.3656], ["Ga", 0.8333, 0.1667, 0.3656], ["N", 0.1667, 0.6667, 0.3524], ["N", 0.3333, 1.0, 0.3524], ["N", 0.1667, 0.1667, 0.3524], ["N", 0.3333, 0.5, 0.3524], ["N", 0.5, 0.8333, 0.3524], ["N", 0.5, 0.3333, 0.3524], ["N", 0.6667, 0.6667, 0.3524], ["N", 0.8333, 1.0, 0.3524], ["N", 0.6667, 0.1667, 0.3524], ["N", 0.8333, 0.5, 0.3524], ["N", 0.0, 0.8333, 0.3524], ["N", 1.0, 0.3333, 0.3524], ["H", 0.3333, 1.0, 0.3313], ["H", 0.1667, 0.1667, 0.3313], ["H", 0.3333, 0.5, 0.3313], ["H", 0.5, 0.8333, 0.3313], ["H", 0.6667, 0.6667, 0.3313], ["H", 0.6667, 0.1667, 0.3313], ["H", 0.8333, 0.5, 0.3313], ["H", 0.0, 0.8333, 0.3313], ["H", 1.0, 0.3333, 0.3313], ["Ga", 0.0078, 0.5149, 0.9993], ["Ga", 0.1591, 0.8286, 0.9997], ["Ga", 0.005, 0.009, 0.9969], ["Ga", 0.172, 0.3402, 0.998], ["Ga", 0.3424, 0.6827, 0.002], ["Ga", 0.3358, 0.1708, 0.9991], ["Ga", 0.5026, 0.4974, 0.9982], ["Ga", 0.6762, 0.8349, 0.0067], ["Ga", 0.4927, 0.9889, 0.0001], ["Ga", 0.6579, 0.3248, 0.0015], ["Ga", 0.8623, 0.6765, 0.9963], ["Ga", 0.8412, 0.1776, 0.9989], ["N", 0.1742, 0.6705, 0.0153], ["N", 0.3311, 0.999, 0.0119], ["N", 0.1671, 0.1744, 0.0129], ["N", 0.3392, 0.5094, 0.0112], ["N", 0.513, 0.8369, 0.0161], ["N", 0.4965, 0.3347, 0.0153], ["N", 0.6783, 0.6663, 0.0102], ["N", 0.8389, 0.008, 0.0121], ["N", 0.6655, 0.1586, 0.0123], ["N", 0.8303, 0.4953, 0.012], ["N", 0.0023, 0.8484, 0.0144], ["N", 0.008, 0.3439, 0.0127], ["Ga", 0.1668, 0.6667, 0.0545], ["Ga", 0.332, 0.9999, 0.053], ["Ga", 0.1663, 0.1675, 0.0529], ["Ga", 0.3334, 0.5003, 0.0527], ["Ga", 0.5005, 0.8339, 0.0557], ["Ga", 0.4986, 0.3329, 0.0543], ["Ga", 0.6684, 0.6637, 0.053], ["Ga", 0.8369, 0.0033, 0.0536], ["Ga", 0.6667, 0.165, 0.0532], ["Ga", 0.8331, 0.4995, 0.0529], ["Ga", 0.9999, 0.8357, 0.0536], ["Ga", 0.0024, 0.3358, 0.053], ["N", 0.0, 0.5, 0.067], ["N", 0.1667, 0.8333, 0.067], ["N", 0.0, 0.0, 0.067], ["N", 0.1667, 0.3333, 0.067], ["N", 0.3333, 0.6667, 0.067], ["N", 0.3333, 0.1667, 0.067], ["N", 0.5, 0.5, 0.067], ["N", 0.6667, 0.8333, 0.067], ["N", 0.5, 0.0, 0.067], ["N", 0.6667, 0.3333, 0.067], ["N", 0.8333, 0.6667, 0.067], ["N", 0.8333, 0.1667, 0.067], ["Ga", 0.0, 0.5, 0.1075], ["Ga", 0.1667, 0.8333, 0.1075], ["Ga", 0.0, 0.0, 0.1075], ["Ga", 0.1667, 0.3333, 0.1075], ["Ga", 0.3333, 0.6667, 0.1075], ["Ga", 0.3333, 0.1667, 0.1075], ["Ga", 0.5, 0.5, 0.1075], ["Ga", 0.6667, 0.8333, 0.1075], ["Ga", 0.5, 0.0, 0.1075], ["Ga", 0.6667, 0.3333, 0.1075], ["Ga", 0.8333, 0.6667, 0.1075], ["Ga", 0.8333, 0.1667, 0.1075], ["N", 0.1667, 0.6667, 0.1207], ["N", 0.3333, 1.0, 0.1207], ["N", 0.1667, 0.1667, 0.1207], ["N", 0.3333, 0.5, 0.1207], ["N", 0.5, 0.8333, 0.1207], ["N", 0.5, 0.3333, 0.1207], ["N", 0.6667, 0.6667, 0.1207], ["N", 0.8333, 1.0, 0.1207], ["N", 0.6667, 0.1667, 0.1207], ["N", 0.8333, 0.5, 0.1207], ["N", 0.0, 0.8333, 0.1207], ["N", 1.0, 0.3333, 0.1207], ["Ga", 0.1667, 0.6667, 0.1612], ["Ga", 0.3333, 1.0, 0.1612], ["Ga", 0.1667, 0.1667, 0.1612], ["Ga", 0.3333, 0.5, 0.1612], ["Ga", 0.5, 0.8333, 0.1612], ["Ga", 0.5, 0.3333, 0.1612], ["Ga", 0.6667, 0.6667, 0.1612], ["Ga", 0.8333, 1.0, 0.1612], ["Ga", 0.6667, 0.1667, 0.1612], ["Ga", 0.8333, 0.5, 0.1612], ["Ga", 0.0, 0.8333, 0.1612], ["Ga", 1.0, 0.3333, 0.1612], ["N", 0.0, 0.5, 0.1745], ["N", 0.1667, 0.8333, 0.1745], ["N", 0.0, 0.0, 0.1745], ["N", 0.1667, 0.3333, 0.1745], ["N", 0.3333, 0.6667, 0.1745], ["N", 0.3333, 0.1667, 0.1745], ["N", 0.5, 0.5, 0.1745], ["N", 0.6667, 0.8333, 0.1745], ["N", 0.5, 0.0, 0.1745], ["N", 0.6667, 0.3333, 0.1745], ["N", 0.8333, 0.6667, 0.1745], ["N", 0.8333, 0.1667, 0.1745], ["Ga", 0.0, 0.5, 0.215], ["Ga", 0.1667, 0.8333, 0.215], ["Ga", 0.0, 0.0, 0.215], ["Ga", 0.1667, 0.3333, 0.215], ["Ga", 0.3333, 0.6667, 0.215], ["Ga", 0.3333, 0.1667, 0.215], ["Ga", 0.5, 0.5, 0.215], ["Ga", 0.6667, 0.8333, 0.215], ["Ga", 0.5, 0.0, 0.215], ["Ga", 0.6667, 0.3333, 0.215], ["Ga", 0.8333, 0.6667, 0.215], ["Ga", 0.8333, 0.1667, 0.215], ["N", 0.1667, 0.6667, 0.2282], ["N", 0.3333, 1.0, 0.2282], ["N", 0.1667, 0.1667, 0.2282], ["N", 0.3333, 0.5, 0.2282], ["N", 0.5, 0.8333, 0.2282], ["N", 0.5, 0.3333, 0.2282], ["N", 0.6667, 0.6667, 0.2282], ["N", 0.8333, 1.0, 0.2282], ["N", 0.6667, 0.1667, 0.2282], ["N", 0.8333, 0.5, 0.2282], ["N", 0.0, 0.8333, 0.2282], ["N", 1.0, 0.3333, 0.2282], ["H", 0.3333, 1.0, 0.2493], ["H", 0.1667, 0.1667, 0.2493], ["H", 0.3333, 0.5, 0.2493], ["H", 0.5, 0.8333, 0.2493], ["H", 0.6667, 0.6667, 0.2493], ["H", 0.6667, 0.1667, 0.2493], ["H", 0.8333, 0.5, 0.2493], ["H", 0.0, 0.8333, 0.2493], ["H", 1.0, 0.3333, 0.2493], ["Si", 0.6037, 0.28, 0.6467], ["N", 0.2201, 0.3706, 0.6199], ["O", 0.7591, 0.6623, 0.8964], ["O", 0.8395, 0.8374, 0.7613], ["O", 0.0141, 0.8678, 0.8112], ["O", 0.8829, 0.2191, 0.9623], ["O", 0.024, 0.1695, 0.8754], ["O", 0.3729, 0.6233, 0.9468], ["Si", 0.4332, 0.6968, 0.7874], ["N", 0.6243, 0.1897, 0.8834], ["Si", 0.9804, 0.1984, 0.8448], ["Si", 0.7829, 0.1726, 0.7453], ["N", 0.2849, 0.0191, 0.8018], ["Si", 0.1586, 0.156, 0.9454], ["O", 0.3685, 0.5864, 0.7616], ["Si", 0.874, 0.911, 0.934], ["O", 0.803, 0.5666, 0.8496], ["N", 0.0842, 0.5744, 0.8146], ["N", 0.6298, 0.4002, 0.7159], ["N", 0.4169, 0.2519, 0.8672], ["O", 0.4532, 0.2354, 0.6597], ["O", 0.5706, 0.5724, 0.8591], ["Si", 0.122, 0.9411, 0.7844], ["Si", 0.1633, 0.7815, 0.7369], ["O", 0.562, 0.3466, 0.823], ["Si", 0.4722, 0.0207, 0.7274], ["O", 0.7336, 0.9149, 0.9258], ["Si", 0.5028, 0.8221, 0.6307], ["O", 0.352, 0.6051, 0.814], ["N", 0.0242, 0.7048, 0.9735], ["Si", 0.3599, 0.471, 0.9405], ["O", 0.6806, 0.579, 0.7863], ["Si", 0.9609, 0.8203, 0.633], ["N", 0.4863, 0.9005, 0.9208], ["O", 0.5506, 0.3097, 0.7707], ["O", 0.2759, 0.1175, 0.6184], ["O", 0.0795, 0.0464, 0.7694], ["O", 0.1249, 0.8586, 0.7129], ["O", 0.0948, 0.9918, 0.8597], ["O", 0.698, 0.4481, 0.6499], ["Si", 0.6498, 0.4234, 0.7948], ["O", 0.5456, 0.0131, 0.6989], ["N", 0.9964, 0.0268, 0.9568], ["O", 0.4928, 0.7712, 0.6632], ["O", 0.9865, 0.8221, 0.6655], ["O", 0.5257, 0.5177, 0.6198], ["O", 0.1561, 0.7063, 0.6743], ["O", 0.8204, 0.7505, 0.9459], ["N", 0.4759, 0.4494, 0.9603], ["N", 0.6154, 0.633, 0.7347], ["Si", 0.0607, 0.6455, 0.9447], ["Si", 0.5796, 0.2749, 0.8552], ["O", 0.4078, 0.8309, 0.7913], ["N", 0.6685, 0.8737, 0.6191], ["O", 0.9593, 0.0645, 0.8261], ["In", 0.3861, 0.9777, 0.8874], ["O", 0.8544, 0.3308, 0.7565], ["O", 0.851, 0.63, 0.7071], ["In", 0.1783, 0.5602, 0.6981], ["O", 0.8003, 0.4361, 0.7981], ["Si", 0.4332, 0.5407, 0.7358], ["Si", 0.7374, 0.6552, 0.8634], ["Si", 0.1971, 0.3395, 0.6554], ["N", 0.7899, 0.0372, 0.6673], ["O", 0.2499, 0.9829, 0.6669], ["Si", 0.0715, 0.0637, 0.8876], ["Si", 0.6862, 0.574, 0.7082], ["In", 0.2112, 0.7849, 0.8108], ["O", 0.2746, 0.146, 0.9635], ["O", 0.4638, 0.9391, 0.6207], ["O", 0.8773, 0.1548, 0.6163], ["O", 0.9659, 0.3507, 0.9142], ["Si", 0.6989, 0.1072, 0.6833], ["Si", 0.4505, 0.5635, 0.8801], ["Si", 0.5547, 0.3579, 0.947], ["Si", 0.8136, 0.0092, 0.6337], ["N", 0.6254, 0.6146, 0.6758], ["O", 0.6625, 0.9705, 0.8748], ["In", 0.8424, 0.4377, 0.7171], ["N", 0.8062, 0.2077, 0.7104], ["O", 0.4253, 0.1386, 0.7306], ["Si", 0.6792, 0.1124, 0.8595], ["Si", 0.011, 0.3387, 0.9448], ["N", 0.3853, 0.6677, 0.6152], ["In", 0.5002, 0.0581, 0.7951], ["N", 0.7512, 0.4271, 0.8638], ["O", 0.6, 0.7601, 0.7841], ["O", 0.3629, 0.496, 0.6587], ["N", 0.174, 0.3325, 0.9526], ["N", 0.0791, 0.5964, 0.733], ["Si", 0.6057, 0.88, 0.9037], ["Si", 0.6715, 0.5762, 0.6434], ["Si", 0.1282, 0.8338, 0.6798], ["O", 0.0887, 0.8188, 0.6172], ["Si", 0.9667, 0.9288, 0.8363], ["O", 0.318, 0.358, 0.8142], ["O", 0.8517, 0.0859, 0.759], ["O", 0.0435, 0.4936, 0.9591], ["O", 0.9536, 0.9328, 0.9048], ["Si", 0.2932, 0.1266, 0.6513], ["N", 0.3923, 0.4431, 0.9068], ["N", 0.8057, 0.6841, 0.6222], ["N", 0.2015, 0.156, 0.9106], ["O", 0.3123, 0.5091, 0.8615], ["O", 0.3922, 0.3735, 0.738], ["N", 0.5589, 0.1163, 0.8364], ["Si", 0.81, 0.6275, 0.9248], ["In", 0.9712, 0.1641, 0.6935], ["Si", 0.3734, 0.7746, 0.9409], ["O", 0.2139, 0.7237, 0.9316], ["O", 0.9748, 0.0257, 0.7196], ["O", 0.6039, 0.0758, 0.7522], ["O", 0.5649, 0.2518, 0.9691], ["N", 0.0955, 0.3628, 0.6772], ["N", 0.1142, 0.7998, 0.769], ["In", 0.9061, 0.4255, 0.8349], ["O", 0.3414, 0.8679, 0.7348], ["In", 0.7795, 0.3541, 0.9063], ["O", 0.3814, 0.8283, 0.9734], ["Si", 0.374, 0.5192, 0.6247], ["Si", 0.2699, 0.4545, 0.8295], ["In", 0.9998, 0.5352, 0.7746], ["Si", 0.9354, 0.9997, 0.7514], ["Si", 0.4812, 0.6359, 0.6791], ["O", 0.682, 0.2115, 0.6623], ["O", 0.5922, 0.2467, 0.6141], ["O", 0.5247, 0.7168, 0.8937], ["Si", 0.6876, 0.7024, 0.7663], ["Si", 0.4983, 0.3074, 0.7379], ["O", 0.0996, 0.3483, 0.8324], ["N", 0.7216, 0.464, 0.9365], ["O", 0.8209, 0.8086, 0.8494], ["O", 0.9468, 0.965, 0.6235], ["In", 0.3253, 0.1909, 0.8275], ["O", 0.2015, 0.1981, 0.6633], ["O", 0.9627, 0.6379, 0.9189], ["N", 0.8394, 0.2138, 0.8457], ["N", 0.3833, 0.5927, 0.7074], ["Si", 0.3702, 0.277, 0.899], ["O", 0.47, 0.2592, 0.9212]]}, "definitions": "The barrier for holes is the channel's valence edge less the insulator's, and that for electrons is the insulator's conduction edge less the channel's. By our own rule, the glass's valence edge passes over one filled level for every 20 anions, which in oxides usually puts it 0.2 to 0.7 eV under the highest, and with nitrogen can put it further. Its conduction edge passes over up to as many empty levels that are spread over fewer than ten atoms.", "run_times": ["r²SCAN and HSE06 on the channel's crystal (4 atoms): 11 s on 16 vCPUs (Intel Xeon).", "melt, quench and vibrations of the glass with PET-MAD, 6 runs (122 atoms): 2,942 to 3,242 s each on 4 vCPUs (AMD EPYC).", "r²SCAN relaxation of the glass in the DFT code, 5 runs (122 atoms): 268 to 362 s each on 16 vCPUs (Intel Xeon).", "levels of the glass in the DFT code, once with HSE06 and twice with dielectric-dependent PBE0, 5 runs (122 atoms): 294 to 440 s each on 16 vCPUs (Intel Xeon).", "r²SCAN relaxation of the glass in the DFT code, with no result: 646 s on 16 vCPUs (Intel Xeon).", "melt and quench of the insulator on the channel with PET-MAD, 10 runs (308 atoms): 714 to 1,751 s each on 16 vCPUs (AMD EPYC, Intel Xeon).", "r²SCAN relaxation of the stack in the DFT code, 10 runs (398 atoms): 426 to 1,520 s each on 16 vCPUs (Intel Xeon)."]}